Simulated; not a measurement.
{"material": "P6₃/mmc Zn(0001) on I4/mcm Pt₃Ge(101)", "family": "joints between two conductors", "design": {"substrate": "Pt3Ge", "film": "Zn", "fit": 1}, "method": "One abrupt interface between two stoichiometric slabs in vacuum, at 0 K, with the film strained to the substrate. Indices are on the axes of each space group's standard setting. Each crystal was relaxed beforehand in r²SCAN+rVV10 in VASP. The learned potential PET-MAD ranked its faces and endings, and with D3 chose the arrangement, and but for magnetic metals and some other magnets set the film's thinning and inner displacements and each slab's far face, which DFT holds as they are. r²SCAN+rVV10 in our DFT code (PAW, 480 eV, dipole correction) relaxed up to 6 Å on each side of the interface, and the same atoms of each slab alone, for up to three pairs of endings. The values are those of the pair with the highest work of separation less the cost of its two cuts, which is the potential's less what the bare slabs gain in DFT.", "check_against_measurements": {"summary": "The works were compared with published values for 30 pairs. The 6 pairs of solid elements, whose values rest on estimated surface energies, were 0.27 J/m² off (root mean square), but the 24 of a metal on a carbide, nitride or boride, mostly measured as liquid drops and then raised by 28% (the median by which the solid metals' calculated surface energies exceed their liquids' measured surface tensions), were 1.3 J/m² too high on average, and their differences hardly beat predicting none (1.15 against 1.26 J/m²). The work functions of 41 faces, nearly all of elements, were 0.31 eV off, and 0.11 eV too low on average. Works between other compounds, and the distance, are unchecked. About a fifth of the library was added after this comparison: most of its magnets, ordered alloys and semimetals, every crystal of over 24 atoms, and those with Pr, Nd or a noble gas.", "properties": {"work of separation": {"bar": "missed, with an error in a change of 1.18 J/m², against a bar of 0.45 and 1.44 for predicting no change", "least_change_taken_as_resolved": "1.45 J/m²"}, "contact potential": {"bar": "missed, with an error in a change of 0.41 eV, against a bar of 0.30 and 0.82 for predicting no change", "least_change_taken_as_resolved": "0.45 eV"}}}, "warnings": ["Nothing tests how far the two crystals would react in time, or whether this interface could be grown. Other faces, endings or oxygen contents can give very different values."], "substrate": {"formula": "Pt3Ge", "space_group": "I4/mcm", "lattice_lengths_A": [5.519, 5.519, 7.98], "face": "(101)", "cells_in_the_ending": 1, "outer_planes_before_relaxing": "Pt₂Ge, Pt at 0.5 Å, Pt₂Ge at 2.4 Å, Pt at 2.8 Å", "on_the_relaxed_bare_face": "each element's outermost atom lies at a depth of 0.0 Å for Ge and 0.1 Å for Pt", "bare_work_function_eV": 5.39}, "film": {"formula": "Zn", "space_group": "P6_3/mmc", "lattice_lengths_A": [2.628, 2.628, 4.727], "face": "(0001)", "cells_in_the_ending": 1, "outer_planes_before_relaxing": "Zn, Zn at 2.4 Å", "note": "The lattice lengths are the unstrained crystal's, and the bare levels the strained film's.", "bare_work_function_eV": 4.33}, "fit": "13 cells of Zn(0001) on 3 of Pt₃Ge(101), with [2-750] along [1-3-1], in 80.3 Å² and 137 atoms; the film is strained by +2.4% and +0.9% in the plane and −3.8% along its normal", "values": {"work_of_separation_J_per_m2": 2.52, "shortest_distance_across_A": 2.46, "contact_potential_eV": -1.06}, "standard_errors": {}, "definitions": {"work_of_separation_J_per_m2": "The energy to part the interface into two relaxed slabs, with the film still strained.", "shortest_distance_across_A": "The shortest distance between an atom of the substrate and one of the film.", "contact_potential_eV": "The film's work function less the substrate's, on the bare faces that join."}, "search": ["the learned potential PET-MAD, with D3's dispersion, relaxed 32 placings, and has a work of separation of 2.74 J/m² for this one", "Pt₃Ge ends, before relaxing and in one cell of its face, in Pt₂Ge, Pt at 0.5 Å, Pt₂Ge at 2.4 Å, Pt at 2.8 Å", "Zn ends, before relaxing and in one cell of its face, in Zn, Zn at 2.4 Å"], "other_endings": [], "bonding": "shortest distance across 2.46 Å (Zn–Pt, the film's atom first); contacts within 1.17 times their covalent radii and 0.7 Å of both atoms' shortest: Zn–Pt 27.4 per nm² at 2.46–3.01 Å, Zn–Ge 1.2 per nm² at 2.79 Å", "structure": {"cell_A": [[8.278, 4.851, 0.0], [-8.278, 4.851, 0.0], [0.0, 0.0, 36.0]], "symbols": "Pt Pt Ge Pt Pt Pt Ge Pt Pt Pt Ge Pt Pt Pt Ge Pt Pt Pt Ge Pt Pt Pt Ge Pt Pt Pt Ge Pt Pt Pt Ge Pt Pt Pt Ge Pt Pt Pt Ge Pt Pt Pt Ge Pt Pt Pt Ge Pt Pt Pt Ge Pt Pt Pt Ge Pt Pt Pt Ge Pt Pt Pt Ge Pt Pt Pt Ge Pt Pt Pt Ge Pt Zn Zn Zn Zn Zn Zn Zn Zn Zn Zn Zn Zn Zn Zn Zn Zn Zn Zn Zn Zn Zn Zn Zn Zn Zn Zn Zn Zn Zn Zn Zn Zn Zn Zn Zn Zn Zn Zn Zn Zn Zn Zn Zn Zn Zn Zn Zn Zn Zn Zn Zn Zn Zn Zn Zn Zn Zn Zn Zn Zn Zn Zn Zn Zn Zn", "substrate_atoms": 72, "positions_from_the_learned_potential_A": [[-1.05, 5.62, 6.69], [-0.19, 8.44, 6.86], [-5.4, 3.52, 6.56], [1.61, 6.29, 6.93], [3.68, 7.29, 8.78], [0.06, 5.18, 9.15], [2.58, 5.09, 8.9], [1.04, 7.82, 9.33], [-3.8, 4.01, 11.05], [2.76, 6.63, 11.31], [-0.0, 6.63, 11.31], [-6.58, 4.39, 11.58], [1.06, 5.6, 13.32], [0.06, 8.19, 13.5], [-5.59, 3.38, 13.61], [-1.74, 5.98, 13.88], [1.71, 7.04, 15.68], [-0.04, 4.8, 15.77], [2.95, 4.95, 16.11], [-0.97, 7.84, 15.93], [1.41, 8.55, 18.3], [3.23, 6.5, 18.2], [0.15, 6.52, 17.68], [-4.14, 4.32, 18.33], [-6.57, 5.62, 6.69], [2.57, 3.59, 6.86], [5.64, 3.52, 6.56], [-3.91, 6.29, 6.93], [-1.84, 7.29, 8.78], [-5.46, 5.18, 9.15], [-2.94, 5.09, 8.9], [3.8, 2.97, 9.33], [-1.04, 8.87, 11.05], [-2.76, 6.63, 11.31], [2.76, 1.78, 11.31], [4.46, 4.39, 11.58], [-4.46, 5.6, 13.32], [2.81, 3.34, 13.54], [5.48, 3.34, 13.56], [1.0, 1.11, 13.89], [-3.76, 7.02, 15.65], [-5.61, 4.86, 15.83], [-2.48, 4.94, 16.14], [1.81, 2.81, 16.03], [4.15, 3.83, 18.16], [-2.28, 6.5, 18.2], [-5.16, 6.49, 17.84], [6.88, 4.36, 18.4], [4.47, 5.62, 6.69], [-2.95, 3.59, 6.86], [0.12, 3.52, 6.56], [-1.15, 1.44, 6.93], [0.92, 2.44, 8.78], [5.58, 5.18, 9.15], [-0.18, 0.24, 8.9], [-1.72, 2.97, 9.33], [1.72, 4.01, 11.05], [-0.0, 1.78, 11.31], [-2.76, 1.78, 11.31], [-1.06, 4.39, 11.58], [6.58, 5.6, 13.32], [-2.69, 3.34, 13.5], [-0.03, 3.33, 13.56], [3.74, 6.02, 13.84], [-1.04, 2.18, 15.67], [5.4, 4.89, 15.75], [0.26, 0.2, 16.3], [-3.73, 2.87, 15.95], [-1.36, 3.57, 18.19], [0.71, 1.64, 18.4], [5.65, 6.38, 17.79], [1.26, 4.44, 18.38], [-0.91, 5.01, 29.44], [0.16, 3.89, 27.12], [-0.9, 5.0, 24.88], [0.11, 3.88, 22.76], [-0.86, 5.17, 20.09], [-3.46, 5.75, 29.44], [-2.39, 4.63, 27.12], [-3.45, 5.75, 24.88], [-2.36, 4.65, 22.58], [-3.51, 5.79, 20.41], [-2.82, 3.14, 29.44], [-1.75, 2.02, 27.12], [-2.81, 3.13, 24.88], [-1.79, 2.03, 22.63], [-2.88, 3.16, 20.31], [2.28, 1.65, 29.44], [-4.94, 5.38, 27.12], [2.28, 1.64, 24.88], [-4.94, 5.42, 22.64], [2.18, 1.78, 20.52], [-5.37, 3.89, 29.44], [-4.3, 2.77, 27.12], [-5.36, 3.88, 24.88], [-4.28, 2.86, 22.68], [-5.41, 3.93, 20.5], [3.55, 6.13, 29.44], [4.62, 5.01, 27.12], [3.55, 6.12, 24.88], [4.63, 4.96, 22.74], [3.65, 6.08, 20.63], [-0.27, 2.4, 29.44], [0.8, 1.27, 27.12], [-0.27, 2.39, 24.88], [0.73, 1.26, 22.69], [-0.39, 2.58, 20.49], [0.36, 9.49, 29.44], [1.43, 8.36, 27.12], [0.37, 9.48, 24.88], [1.42, 8.39, 22.64], [-7.98, 4.74, 20.38], [1.0, 6.87, 29.44], [2.07, 5.75, 27.12], [1.01, 6.87, 24.88], [2.1, 5.85, 22.75], [1.19, 6.8, 20.21], [1.64, 4.26, 29.44], [2.71, 3.14, 27.12], [1.64, 4.25, 24.88], [2.68, 3.11, 22.76], [1.64, 4.34, 20.8], [6.1, 5.38, 29.44], [7.16, 4.26, 27.12], [6.1, 5.37, 24.88], [-1.08, 9.05, 22.7], [6.05, 5.35, 20.59], [-1.55, 7.62, 29.44], [-0.48, 6.5, 27.12], [-1.54, 7.61, 24.88], [-0.39, 6.44, 22.42], [-1.54, 7.62, 20.45], [4.19, 3.52, 29.44], [-3.02, 7.24, 27.12], [4.19, 3.51, 24.88], [-2.96, 7.2, 22.69], [4.13, 3.47, 20.63]], "relaxed_positions_A": [[-1.05, 5.62, 6.69], [-0.19, 8.44, 6.86], [-5.4, 3.52, 6.56], [1.61, 6.29, 6.93], [3.68, 7.29, 8.78], [0.06, 5.18, 9.15], [2.58, 5.09, 8.9], [1.04, 7.82, 9.33], [-3.8, 4.01, 11.05], [2.76, 6.63, 11.31], [0.0, 6.63, 11.31], [-6.58, 4.39, 11.58], [1.06, 5.6, 13.32], [0.05, 8.19, 13.53], [-5.51, 3.34, 13.53], [-1.72, 5.95, 13.86], [1.74, 7.08, 15.64], [-0.05, 4.84, 15.79], [2.97, 4.94, 16.02], [-0.98, 7.73, 15.98], [1.38, 8.54, 18.29], [3.19, 6.47, 18.13], [0.19, 6.46, 17.74], [-4.15, 4.27, 18.34], [-6.57, 5.62, 6.69], [2.57, 3.59, 6.86], [5.64, 3.52, 6.56], [-3.91, 6.29, 6.93], [-1.84, 7.29, 8.78], [-5.46, 5.18, 9.15], [-2.94, 5.09, 8.9], [3.8, 2.97, 9.33], [-1.04, 8.87, 11.05], [-2.76, 6.63, 11.31], [2.76, 1.78, 11.31], [4.46, 4.39, 11.58], [-4.46, 5.6, 13.32], [2.81, 3.34, 13.54], [5.55, 3.32, 13.51], [1.02, 1.08, 13.88], [-3.76, 7.06, 15.62], [-5.6, 4.86, 15.85], [-2.51, 4.94, 16.08], [1.78, 2.81, 16.01], [4.15, 3.79, 18.1], [-2.31, 6.48, 18.18], [-5.18, 6.46, 17.8], [6.84, 4.36, 18.37], [4.47, 5.62, 6.69], [-2.95, 3.59, 6.86], [0.12, 3.52, 6.56], [-1.15, 1.44, 6.93], [0.92, 2.44, 8.78], [5.58, 5.18, 9.15], [-0.18, 0.24, 8.9], [-1.72, 2.97, 9.33], [1.72, 4.01, 11.05], [0.0, 1.78, 11.31], [-2.76, 1.78, 11.31], [-1.06, 4.39, 11.58], [6.58, 5.6, 13.32], [-2.69, 3.34, 13.52], [0.02, 3.31, 13.52], [3.79, 5.96, 13.84], [-1.01, 2.22, 15.68], [5.47, 4.89, 15.78], [0.23, 0.14, 16.17], [-3.74, 2.85, 15.95], [-1.36, 3.64, 18.2], [0.65, 1.62, 18.32], [5.66, 6.43, 17.81], [1.3, 4.37, 18.33], [-0.95, 5.07, 29.45], [0.12, 3.95, 27.12], [-0.94, 5.06, 24.89], [0.07, 3.95, 22.75], [-0.9, 5.17, 20.22], [-3.49, 5.82, 29.45], [-2.43, 4.7, 27.12], [-3.49, 5.81, 24.89], [-2.41, 4.7, 22.62], [-3.55, 5.81, 20.41], [-2.86, 3.21, 29.45], [-1.79, 2.08, 27.12], [-2.85, 3.2, 24.89], [-1.81, 2.1, 22.65], [-2.87, 3.19, 20.36], [2.24, 1.71, 29.45], [-4.97, 5.44, 27.12], [2.24, 1.7, 24.89], [-4.99, 5.45, 22.65], [2.17, 1.77, 20.49], [-5.4, 3.95, 29.45], [-4.34, 2.83, 27.12], [-5.4, 3.94, 24.89], [-4.32, 2.87, 22.69], [-5.44, 3.95, 20.52], [3.51, 6.19, 29.45], [4.58, 5.07, 27.12], [3.51, 6.18, 24.89], [4.59, 5.03, 22.72], [3.59, 6.12, 20.59], [-0.31, 2.46, 29.45], [0.76, 1.34, 27.12], [-0.31, 2.45, 24.89], [0.7, 1.34, 22.68], [-0.37, 2.57, 20.48], [0.33, 9.55, 29.45], [1.39, 8.43, 27.12], [0.33, 9.54, 24.89], [1.38, 8.45, 22.67], [-8.01, 4.76, 20.36], [0.96, 6.94, 29.45], [2.03, 5.82, 27.12], [0.97, 6.93, 24.89], [2.04, 5.89, 22.74], [1.09, 6.88, 20.34], [1.6, 4.33, 29.45], [2.67, 3.2, 27.12], [1.6, 4.32, 24.89], [2.65, 3.17, 22.76], [1.63, 4.35, 20.76], [6.06, 5.45, 29.45], [7.13, 4.32, 27.12], [6.06, 5.44, 24.89], [-1.13, 9.14, 22.68], [6.03, 5.4, 20.56], [-1.58, 7.68, 29.45], [-0.52, 6.56, 27.12], [-1.58, 7.68, 24.89], [-0.48, 6.54, 22.56], [-1.58, 7.64, 20.45], [4.15, 3.58, 29.45], [-3.06, 7.31, 27.12], [4.15, 3.57, 24.89], [-3.03, 7.27, 22.69], [4.11, 3.52, 20.59]], "largest_force_eV_per_A": 0.031}, "run_times": ["structure search with the learned potential PET-MAD and D3 (137 atoms): 359 s on 16 vCPUs (AMD EPYC).", "r²SCAN+rVV10 relaxation of a slab in our DFT code, 3 runs (65 to 137 atoms): 23 to 226 s each on 16 vCPUs (AMD EPYC).", "r²SCAN+rVV10 single point of a slab in our DFT code, 3 runs (65 to 137 atoms): 27 to 363 s each on 16 vCPUs (AMD EPYC)."]}